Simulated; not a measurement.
{"formula": "LaY2Ru", "space_group": "Cmcm", "property": "electric field gradients and quadrupole couplings", "method": {"name": "r²SCAN", "program": "dft", "known_error": "In our tests on 74 crystals, none a known magnet or with a U, 83 quadrupole couplings lay typically 10% from the measured ones, but small ones can be far off, and in four salts with nearly degenerate d orbitals Fe's Mössbauer splittings were mostly 1.6 to 3 times too large."}, "notes": ["The gradients are for atoms at rest. Vzz is the tensor's principal value of largest size. A coupling is the size of eQVzz/h, for the isotope's tabulated quadrupole moment Q (Stone, IAEA, INDC(NDS)-0833, 2021).", "The gradients are those of the magnetic state, whose order, uneven filling of the orbitals or slight distortion can give a site a gradient or an asymmetry that the structure's symmetry forbids. Where it makes a site's atoms differ, the largest is given. An NQR line leaves out the hyperfine field of that order, which would split it."], "caution": "Some of these results are doubtful; see the notes after them.", "structure": {"cell": {"a": 3.875, "b": 12.397, "c": 9.556}, "sites": [["La", "4c", 0, 0.0831, 0.25], ["Y", "8f", 0, 0.3533, 0.0749], ["Ru", "4c", 0, 0.737, 0.25]], "relaxed_in": "r²SCAN", "starting_structure": "a calculated one from the Alexandria database"}, "values": {"sites": {"La": {"Vzz_1e21_V_per_m2": -6.5, "asymmetry": 0.08, "Vzz_axis": "along c", "isotope": "139La", "quadrupole_coupling_size_MHz": 32.4, "highest_NQR_line_MHz": 6.93}, "Y": {"Vzz_1e21_V_per_m2": 2.89, "asymmetry": 0.32}, "Ru": {"Vzz_1e21_V_per_m2": -10.6, "asymmetry": 0.27, "isotope": "101Ru", "quadrupole_coupling_size_MHz": 118, "highest_NQR_line_MHz": 35.0}}}, "ground_state": {"method": "r²SCAN", "program": "dft", "energy_above_hull_meV_per_atom": 38, "magnetic_order": "ferromagnetic", "kind_of_order_is_decided_in_this_method": false}, "notes_on_the_results": {"notes": ["At Y and Ru, a coarser mesh of k-points may change the gradient by up to a quarter, or by 0.04 × 10²¹ V/m² where it is small.", "The remaining notes are on the crystal's structure and ground state.", "Another structure of this formula, one from Alexandria in space group Pnma, lies 38 meV per atom below the crystal.", "The magnetic order is undecided, since a rougher run with opposed spins, which are slight within the atomic spheres, ended near or below parallel spins and wasn't followed up. DFT often gives a metal weak moments that the real one lacks, so this one's may not be real."]}, "run_times": {"this_property": ["r²SCAN single point with electric field gradients, 2 runs (8 atoms, spin-polarised): 51 s (864 k-points) and 85 s (1,800 k-points) on 16 vCPUs (AMD EPYC)."]}}